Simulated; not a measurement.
{"material": "amorphous Ta₀.₇In₀.₃O₂.₂ on GaN", "family": "amorphous insulators on GaN and silicon carbide", "design": {"channel": "GaN", "host": "Ta", "guest": "In", "share": 0.3, "nitrogen": 0}, "what": "one cell of amorphous Ta₀.₇In₀.₃O₂.₂", "formula": "In9Ta21O66", "method": "Quenched from the melt with the learned potential PET-MAD, which also gave the vibrations, and relaxed with its cell in r²SCAN (our DFT code). The gap with vibrations is from one snapshot, so its difference from the gap at rest is noisy. A gap is at Γ. It passes over one filled level for every 20 anions, and up to as many empty ones that are spread over fewer than ten atoms. The optical permittivity is from r²SCAN in VASP.", "check_against_measurements": {"summary": "Barriers for holes were compared with 18 photoemission values from three groups, mostly of simple oxides on GaN. A change of insulator within one group's values was 0.63 eV off, against 1.03 eV for predicting no change, but among the metal oxides alone it was hardly better than predicting no change. Barriers for electrons failed the same check (1.6 eV off, no better than no change), and oxynitrides, the interface's own dipole and the other properties are unchecked.", "properties": {"barrier for holes": {"bar": "missed, with an error in a change of 0.63 eV, where 0.5 was allowed and predicting no change gives 1.03", "least_change_taken_as_resolved": "0.65 eV"}}, "failed": {"barrier for electrons": "an error in a change of 1.63 eV, against a bar of 0.50 and 1.60 for predicting no change"}}, "known_limit": "Against 12 measured cases on GaN and SiC, ten of this method's conduction edges were within about 0.8 eV, as often high as low. MgO's was about 3 eV too low, and that of an oxide of Al and Ti 1.5 eV too high. So a change in the barrier for electrons between insulators was no better than predicting none.", "caveats": ["By our own rule, a cell is partly crystallised if its cations' strongest Bragg peak is over half a perfect crystal's. Glassy ones have 0.15 to 0.4 of it, and some lie between.", "The hybrid's gaps of these glasses can miss those of real films by about 2 eV either way. Silica's is 9.9 eV against a measured 8.9 (Afanas'ev and Stesmans, 2000), and MgO's barriers on GaN are 2.3 eV for holes and 0.1 for electrons, against a measured 1.2 and 2.8 (Supardan and colleagues, 2019)."], "quench_ps": 13.8, "partly_crystallised": false, "density_g_cm3": 6.37, "optical_permittivity_zz": 3.641, "gap_ev": {"r2scan": 3.788, "hse06": 4.697, "dielectric_dependent_pbe0": 5.691, "dielectric_dependent_pbe0_with_vibrations": 5.728}, "cations": {"In": {"anions_around": 5.444, "median_bond_angstrom": 2.154}, "Ta": {"anions_around": 5.429, "median_bond_angstrom": 1.953}}, "largest_force_left_ev_angstrom": 0.036, "structure_from_learned_potential": {"lattice_angstrom": [[11.534, 0.0, 0.0], [0.0, 11.534, 0.0], [0.0, 0.0, 11.534]], "sites_fractional": [["O", 0.1839, 0.4571, 0.4942], ["In", 0.1655, 0.8534, 0.4482], ["O", 0.2176, 0.2445, 0.2413], ["O", 0.1283, 0.9129, 0.6137], ["Ta", 0.6049, 0.235, 0.616], ["O", 0.0606, 0.7071, 0.5653], ["O", 0.9716, 0.9224, 0.4387], ["Ta", 0.3283, 0.3849, 0.5378], ["O", 0.6539, 0.2155, 0.7742], ["O", 0.5315, 0.3802, 0.9359], ["O", 0.2222, 0.6717, 0.3961], ["O", 0.42, 0.1901, 0.7971], ["O", 0.0156, 0.1597, 0.5556], ["O", 0.8787, 0.1424, 0.0734], ["In", 0.4744, 0.2858, 0.0867], ["Ta", 0.3077, 0.1289, 0.3292], ["O", 0.9773, 0.9712, 0.9774], ["O", 0.7657, 0.8899, 0.2293], ["Ta", 0.1784, 0.3372, 0.1169], ["O", 0.723, 0.9661, 0.001], ["O", 0.4212, 0.1214, 0.0189], ["O", 0.4837, 0.3354, 0.6164], ["Ta", 0.9903, 0.8195, 0.686], ["Ta", 0.4274, 0.724, 0.7696], ["Ta", 0.0882, 0.0756, 0.6691], ["O", 0.0228, 0.3271, 0.0755], ["O", 0.9392, 0.4853, 0.5247], ["O", 0.3522, 0.7273, 0.909], ["O", 0.1921, 0.4818, 0.1864], ["O", 0.4309, 0.0419, 0.4072], ["O", 0.5607, 0.0055, 0.1829], ["O", 0.1913, 0.8892, 0.0326], ["Ta", 0.8576, 0.9802, 0.095], ["In", 0.8523, 0.2861, 0.1788], ["O", 0.262, 0.0879, 0.6376], ["Ta", 0.5867, 0.5455, 0.8879], ["O", 0.5426, 0.7924, 0.2139], ["O", 0.9463, 0.008, 0.2395], ["Ta", 0.9253, 0.8435, 0.3044], ["O", 0.8197, 0.7455, 0.3776], ["O", 0.0868, 0.797, 0.2806], ["O", 0.4399, 0.5368, 0.8146], ["O", 0.2975, 0.9956, 0.8627], ["O", 0.5528, 0.766, 0.4656], ["Ta", 0.5937, 0.1093, 0.3176], ["O", 0.3463, 0.6661, 0.6465], ["O", 0.3162, 0.2477, 0.4499], ["O", 0.8469, 0.7895, 0.6535], ["Ta", 0.1705, 0.6456, 0.2255], ["Ta", 0.275, 0.0361, 0.0292], ["Ta", 0.7086, 0.301, 0.9038], ["O", 0.0967, 0.6749, 0.0776], ["O", 0.1818, 0.0414, 0.3894], ["O", 0.4832, 0.901, 0.9801], ["O", 0.6262, 0.9535, 0.4054], ["In", 0.389, 0.6674, 0.4704], ["Ta", 0.4916, 0.926, 0.513], ["O", 0.8591, 0.2671, 0.8825], ["In", 0.0057, 0.1014, 0.3867], ["O", 0.098, 0.1712, 0.7977], ["Ta", 0.3805, 0.0516, 0.7348], ["In", 0.373, 0.3625, 0.8315], ["O", 0.2733, 0.3824, 0.6908], ["O", 0.6605, 0.6223, 0.2805], ["Ta", 0.6585, 0.4907, 0.1859], ["In", 0.4454, 0.7451, 0.0701], ["O", 0.7622, 0.4104, 0.2901], ["In", 0.0012, 0.1759, 0.9429], ["Ta", 0.0537, 0.8126, 0.999], ["Ta", 0.6576, 0.7874, 0.322], ["O", 0.7215, 0.1644, 0.2462], ["O", 0.6156, 0.1867, 0.4574], ["O", 0.4183, 0.4958, 0.462], ["O", 0.3492, 0.8538, 0.4777], ["Ta", 0.5712, 0.0259, 0.0303], ["O", 0.1676, 0.1534, 0.0316], ["O", 0.5219, 0.0639, 0.6198], ["Ta", 0.0658, 0.5671, 0.4765], ["O", 0.9685, 0.981, 0.7324], ["O", 0.5197, 0.4208, 0.1983], ["O", 0.6315, 0.19, 0.011], ["O", 0.3039, 0.0277, 0.191], ["In", 0.8412, 0.3608, 0.4498], ["O", 0.9402, 0.2599, 0.3371], ["O", 0.4633, 0.1978, 0.2535], ["O", 0.588, 0.6915, 0.8077], ["O", 0.7401, 0.3951, 0.0657], ["O", 0.928, 0.8175, 0.1142], ["O", 0.4457, 0.8796, 0.6917], ["O", 0.7109, 0.4586, 0.8333], ["O", 0.3162, 0.6916, 0.1794], ["O", 0.3044, 0.3474, 0.0087], ["O", 0.5901, 0.5982, 0.0451], ["O", 0.7342, 0.3235, 0.5823], ["O", 0.0284, 0.7669, 0.845], ["O", 0.0328, 0.5787, 0.3201]]}, "structure_after_r2scan": {"lattice_angstrom": [[11.577, -0.035, 0.311], [-0.035, 11.55, -0.075], [0.311, -0.075, 11.49]], "sites_fractional": [["O", 0.1741, 0.4573, 0.5098], ["In", 0.1614, 0.8547, 0.4441], ["O", 0.213, 0.2443, 0.2471], ["O", 0.1229, 0.9118, 0.6114], ["Ta", 0.5979, 0.2398, 0.6116], ["O", 0.0504, 0.7077, 0.5742], ["O", 0.9602, 0.9286, 0.4428], ["Ta", 0.3178, 0.3865, 0.5466], ["O", 0.6606, 0.2186, 0.7615], ["O", 0.5385, 0.3818, 0.9267], ["O", 0.2145, 0.6693, 0.4], ["O", 0.4211, 0.1894, 0.7971], ["O", 0.0176, 0.1598, 0.5614], ["O", 0.8837, 0.141, 0.0719], ["In", 0.4789, 0.2837, 0.0806], ["Ta", 0.3035, 0.1318, 0.3341], ["O", 0.9919, 0.967, 0.9835], ["O", 0.7648, 0.8915, 0.2283], ["Ta", 0.1806, 0.3316, 0.1189], ["O", 0.7343, 0.9669, 0.0013], ["O", 0.4274, 0.1152, 0.0175], ["O", 0.4718, 0.3343, 0.619], ["Ta", 0.9901, 0.8194, 0.702], ["Ta", 0.4319, 0.7196, 0.7684], ["Ta", 0.0901, 0.0741, 0.6682], ["O", 0.0271, 0.3264, 0.0748], ["O", 0.9283, 0.4896, 0.5301], ["O", 0.3555, 0.7266, 0.9114], ["O", 0.1931, 0.4782, 0.1859], ["O", 0.424, 0.0462, 0.4091], ["O", 0.5599, 0.0056, 0.1789], ["O", 0.2004, 0.8848, 0.0453], ["Ta", 0.863, 0.9794, 0.0968], ["In", 0.8533, 0.2865, 0.1757], ["O", 0.2662, 0.0787, 0.6398], ["Ta", 0.5965, 0.5457, 0.8766], ["O", 0.5397, 0.7919, 0.2113], ["O", 0.9425, 0.0113, 0.2433], ["Ta", 0.9202, 0.8475, 0.3091], ["O", 0.8095, 0.7502, 0.3801], ["O", 0.0807, 0.7934, 0.2873], ["O", 0.4479, 0.5371, 0.8101], ["O", 0.3026, 0.9881, 0.8684], ["O", 0.5462, 0.7658, 0.4613], ["Ta", 0.5873, 0.1125, 0.3127], ["O", 0.3466, 0.6644, 0.65], ["O", 0.3039, 0.2494, 0.4573], ["O", 0.8456, 0.7864, 0.6898], ["Ta", 0.1678, 0.64, 0.2278], ["Ta", 0.2784, 0.0349, 0.0342], ["Ta", 0.7171, 0.3011, 0.8919], ["O", 0.0994, 0.6709, 0.0833], ["O", 0.1753, 0.0417, 0.3923], ["O", 0.4986, 0.8954, 0.9741], ["O", 0.6174, 0.955, 0.398], ["In", 0.3799, 0.6673, 0.4697], ["Ta", 0.4832, 0.9264, 0.5089], ["O", 0.8661, 0.2589, 0.8741], ["In", 0.999, 0.1062, 0.3913], ["O", 0.1108, 0.1689, 0.7973], ["Ta", 0.3816, 0.0495, 0.7365], ["In", 0.3795, 0.3641, 0.8287], ["O", 0.2662, 0.3869, 0.7039], ["O", 0.6655, 0.6268, 0.2647], ["Ta", 0.6626, 0.4925, 0.1719], ["In", 0.4465, 0.7452, 0.0692], ["O", 0.7668, 0.4198, 0.2779], ["In", 0.0087, 0.1781, 0.9425], ["Ta", 0.0647, 0.8103, 0.0059], ["Ta", 0.6523, 0.788, 0.3166], ["O", 0.7138, 0.1708, 0.2353], ["O", 0.6184, 0.1844, 0.4545], ["O", 0.4087, 0.495, 0.465], ["O", 0.343, 0.852, 0.4735], ["Ta", 0.5796, 0.0235, 0.0249], ["O", 0.1714, 0.1517, 0.0357], ["O", 0.519, 0.0636, 0.6163], ["Ta", 0.0605, 0.5676, 0.4848], ["O", 0.9707, 0.9837, 0.7449], ["O", 0.5259, 0.4194, 0.1924], ["O", 0.6349, 0.1895, 0.9998], ["O", 0.3047, 0.0297, 0.1949], ["In", 0.8309, 0.378, 0.4404], ["O", 0.9292, 0.2598, 0.339], ["O", 0.4597, 0.2013, 0.2547], ["O", 0.5935, 0.6908, 0.7969], ["O", 0.7457, 0.3934, 0.0538], ["O", 0.9334, 0.817, 0.1203], ["O", 0.4454, 0.8768, 0.6865], ["O", 0.7236, 0.4581, 0.8233], ["O", 0.3167, 0.687, 0.1831], ["O", 0.3122, 0.3428, 0.0118], ["O", 0.5967, 0.5966, 0.0347], ["O", 0.7123, 0.345, 0.5705], ["O", 0.0422, 0.7647, 0.8512], ["O", 0.033, 0.5704, 0.3267]]}, "run_times": ["r²SCAN and HSE06 on the channel's crystal in our DFT code (4 atoms): 11 s on 16 vCPUs (Intel Xeon).", "melt, quench and vibrations of the glass with PET-MAD, 6 runs (96 atoms): 2,368 to 2,606 s each on 4 vCPUs (AMD EPYC).", "r²SCAN relaxation of the glass in our DFT code, 6 runs (96 atoms): 243 to 528 s each on 16 vCPUs (AMD EPYC).", "levels of the glass in our DFT code, once with HSE06 and twice with dielectric-dependent PBE0, 6 runs (96 atoms): 219 to 619 s each on 16 vCPUs (AMD EPYC, Intel Xeon).", "melt and quench of the insulator on the channel with PET-MAD, 10 runs (286 atoms): 1,297 to 4,021 s each on 16 vCPUs (AMD EPYC).", "r²SCAN relaxation of the stack in our DFT code, 10 runs (376 atoms): 356 to 1,114 s each on 16 vCPUs (AMD EPYC, Intel Xeon)."]}